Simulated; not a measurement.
{"formula": "Ac3O4At", "space_group": "P4/mmm", "property": "spin–orbit splittings at the band edges", "method": {"name": "r²SCAN with spin–orbit coupling", "program": "dft", "known_error": "In our tests on 11 semiconductors with no atom heavier than tellurium, r²SCAN's split-off energies were typically 5% under the measured ones (in Carrier and Wei, arXiv:cond-mat/0403409), while its gaps are usually too narrow, and its spin splittings have had only one test against measurement (Sakano et al., arXiv:1205.3005)."}, "notes": ["The bands, and so the gap, were made self-consistent with spin–orbit coupling, with no atom moved.", "The crystal has an inversion, which with time reversal keeps every level twofold, so no band's spins are split.", "The remaining notes are on the crystal's structure and ground state.", "Nearly all the compounds of At from which the hull is built are copies of like elements' compounds, so a missing competing phase is likelier than usual.", "Spin–orbit coupling, left out unless a result names it, is strong in At. In our r²SCAN tests it raised four astatides' formation energies by 0.2 eV per At atom, lowered KAtF₄'s by as much, and narrowed the astatides' gaps by up to 0.9 eV.", "The gap in r²SCAN is typically 20 to 30% too narrow, by our tests.", "With spin–orbit coupling a gap in r²SCAN is usually too narrow, so it needn't be nearer the real one than the gap without."], "structure": {"cell": {"a": 4.289, "c": 10.311}, "sites": [["Ac", "1a", 0, 0, 0], ["Ac", "2h", 0.5, 0.5, 0.2523], ["O", "4i", 0, 0.5, 0.1491], ["At", "1b", 0, 0, 0.5]], "relaxed_in": "r²SCAN", "starting_structure": "a guess, made by putting other elements into another crystal's structure, with its cell estimated from like compounds, by learned potentials and a fit to DFT's volumes"}, "values": {"r²SCAN_gap_without_the_coupling_eV": 2.94, "r²SCAN_gap_with_the_coupling_eV": 2.61, "valence_top_at": "Z", "conduction_bottom_at": "Γ", "valence_spin_splitting_meV": 0, "valence_spin_splitting_coefficient_α_eV_Å": 0, "conduction_spin_splitting_meV": 0, "conduction_spin_splitting_coefficient_α_eV_Å": 0}, "ground_state": {"method": "r²SCAN", "program": "dft", "energy_above_hull_meV_per_atom": 0, "magnetic_order": "none"}, "notes_on_the_results": {"notes": ["Without the coupling, neither edge is a threefold level that lies clear of the other bands, so no split-off energy is given."]}, "run_times": {"this_property": ["r²SCAN+SOC single point with band energies (8 atoms, 64 k-points, with a search for the band edges over many further k-points): 2.4 min on 16 vCPUs (Intel Xeon)."]}}